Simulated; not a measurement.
{"formula": "Sm11Ni4In9", "space_group": "Cmmm", "property": "vacancy", "of": {"defect": "In vacancy", "site": ["In", "8q", 0.1502, 0.0699, 0.5], "ends_as": "Ni on In's site beside a vacancy of Ni", "charge": 0}, "method": {"name": "r²SCAN supercell, relaxed in a fixed cell", "program": "our DFT code", "known_error": "In 25 pure metals the vacancy's energy was 0.3 eV from the measured one on average and up to 1.1 eV off; no alloy or metallic compound was checked, and of magnetic compounds only two oxides, whose O vacancies were 0.3 and 0.9 eV too high."}, "notes": ["It is in a supercell of 72 atoms that repeats every 11.1 Å.", "The 4f electrons of Sm are held in the core, so their moments are left out, and their number can't change beside a vacancy.", "In the compound the chemical potential of In is at most its element's, and wherever it is lower, the vacancy costs less by as much.", "An element's sites are numbered in the order in which the structure lists them.", "The remaining notes are on the crystal's structure and ground state.", "Sm is calculated as trivalent, with its 4f electrons held in the core, so their moment and levels are left out. Its PAW file is pslibrary's, regenerated with an added f projector that was set by agreement with VASP."], "structure": {"cell": {"a": 14.632, "b": 21.932, "c": 3.703}, "sites": [["Sm", "2a", 0, 0, 0], ["Sm", "4g", 0.3131, 0, 0], ["Sm", "4i", 0, 0.1617, 0], ["Sm", "4i", 0, 0.3747, 0], ["Sm", "8p", 0.2477, 0.169, 0], ["Ni", "8q", 0.1528, 0.3985, 0.5], ["In", "2c", 0.5, 0, 0.5], ["In", "8q", 0.1028, 0.2648, 0.5], ["In", "8q", 0.1502, 0.0699, 0.5]], "relaxed_in": "r²SCAN", "starting_structure": "a calculated one from the Materials Project"}, "values": {"formation_energy_with_its_atom_put_in_its_element_eV": 2.14, "the_same_with_no_atom_moved_eV": 2.37, "element_as": "tetragonal In (space group I4/mmm)", "change_of_net_moment_without_4f_moments_muB": 0.0}, "ground_state": {"method": "r²SCAN", "program": "our DFT code", "energy_above_hull_meV_per_atom": 0, "magnetic_order_without_4f_moments": "none"}, "notes_on_the_results": {"notes": ["Of the sites that DFT relaxed, the cheapest is In3.", "Relaxing moves the nearest atoms: 1 Ni by 2.52 Å inwards; 1 In by 0.12 Å inwards; 8 Sm by between 0.22 Å inwards and 0.01 Å outwards. That counts only the distance from the site, and the whole move is up to 3.34 Å. One Ni atom moves into the empty site and leaves its own, so the defect is an antisite beside a vacancy of Ni. The distances that shorten by 0.4 Å or more, to under 3.6 Å, are 2 Ni–Sm from 5.85 to 2.90 Å, 2 Ni–Sm from 5.57 to 3.10 Å and 1 In–Ni from 4.74 to 3.13 Å.", "A learned potential (PET-OMat) gave DFT its first guesses. It also pushed the atoms around this vacancy to look for other minima, and the lowest that it reached in that way led DFT to the form that counts. Such a search can miss a still lower one. Also relaxed: In3 from its first guess, 0.04 eV higher (its largest move is Ni's 0.20 Å); In2, 0.08 eV higher (its largest move is Ni's 0.17 Å); In1, 0.47 eV higher (its largest move is In's 0.08 Å). Part of that comparison is only on the relaxation's coarser k-points."]}, "run_times": {"this_property": ["The learned potential PET-OMat, relaxations of a supercell with a vacancy (71 atoms, 3 defect positions): 34 s on 16 vCPUs (Intel Xeon).", "Our DFT code, r²SCAN relaxation in a fixed cell, 5 runs (8 k-points): from 53 s (72 atoms, 4 steps) to 2.2 min (71 atoms, 5 steps) on 16 vCPUs, summing to 6.8 min.", "Our DFT code, r²SCAN single point, 15 runs: from 30 s (71 atoms, 8 k-points) to 8.2 min (71 atoms, 90 k-points) on 16 vCPUs, summing to 51 min.", "Our DFT code, r²SCAN single point (24 atoms, 24 k-points): 30 s on 4 vCPUs (Intel Xeon).", "Together these used 16 vCPU-hours.", "Its runs, timed or not, include those on the perfect crystal, but not any shared ones behind its element's energy."]}}